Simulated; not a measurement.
{"formula": "Sn3W(PO4)6", "space_group": "R3", "property": "Bader charges", "method": {"name": "r²SCAN, with Bader's analysis of the density", "program": "our DFT code", "known_error": "In our tests on over 100 crystals, our DFT code's and VASP's mean charges of an element differed by 0.01 e in the median, and by about 0.3 e at most, in perchlorates, where our DFT code's match a calculation with all the electrons."}, "notes": ["Sites are numbered by element in the order of the structure's list, and are given only where an element's atoms differ by 0.05 e or more.", "A Bader charge is not an oxidation state: in a salt it's usually smaller, and in an alloy it also counts how the atoms share the space.", "Our own script averages the atoms' charges, and gives any maximum of the density on a bond between two like atoms of a non-metal or metalloid to those atoms.", "The values leave out spin–orbit coupling.", "The remaining notes are on the crystal's structure and ground state.", "In a wide-gap oxide of Ti, V, Nb, Ta, Mo or W, the gap in r²SCAN is typically 0 to 15% below the measured edge of absorption, by our tests.", "With spin–orbit coupling a gap in r²SCAN is usually too narrow, so it needn't be nearer the real one than the gap without."], "structure": {"cell": {"a": 8.501, "c": 22.473}, "sites": [["Sn", "3a", 0, 0, 0], ["Sn", "3a", 0, 0, 0.2136], ["Sn", "3a", 0, 0, 0.5054], ["W", "3a", 0, 0, 0.7152], ["P", "9b", 0.0466, 0.3797, 0.2737], ["P", "9b", 0.0533, 0.6702, 0.7756], ["O", "9b", 0.0072, 0.8092, 0.0507], ["O", "9b", 0.026, 0.2052, 0.9491], ["O", "9b", 0.0723, 0.2211, 0.5568], ["O", "9b", 0.0873, 0.2262, 0.2645], ["O", "9b", 0.1528, 0.4825, 0.3319], ["O", "9b", 0.1555, 0.6709, 0.4309], ["O", "9b", 0.1772, 0.7284, 0.1207], ["O", "9b", 0.1879, 0.7442, 0.8269]], "relaxed_in": "r²SCAN", "starting_structure": "a calculated one from the Alexandria database"}, "values": {"mean_charges_e": {"Sn": 2.81, "W": 3.28, "P": 3.92, "O": -1.47}, "charges_of_unlike_sites_e": {"O1": -1.52, "O2": -1.5, "O3": -1.51, "O4": -1.49, "O5": -1.37, "O6": -1.34, "O7": -1.51, "O8": -1.51}, "mean_basin_volumes_Å3": {"Sn": 9.3, "W": 8.6, "P": 2.7, "O": 16.2}}, "ground_state": {"method": "r²SCAN", "program": "our DFT code", "energy_above_hull_meV_per_atom": 5, "magnetic_order": "none"}, "notes_on_the_results": {"notes": ["The basins leave out 6% of the cell, where the density is under 0.001 electrons per bohr³."]}, "run_times": {"this_property": ["Our DFT code, r²SCAN single point with Bader charges (34 atoms, 98 k-points): 30 s on 16 vCPUs (AMD EPYC)."]}}